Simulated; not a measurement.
{"formula": "Sr2Pd2In", "space_group": "C2/c", "property": "optical response and colour of a metal", "method": {"name": "r²SCAN", "program": "dft", "known_error": "In our tests on 21 metals, its reflectance near 633 nm missed the measured one by 4 percentage points in the median, but by 19 to 28 in copper, TiN and AuAl₂, and in an earlier test by 38 in VN."}, "notes": ["The spectrum is that of independent particles, without local fields or spin–orbit coupling. The free electrons' damping isn't calculated, but taken as 0.1 eV. The transitions between bands are smeared by 0.1 eV, and their lifetimes, which would smooth peaks and dips, are left out.", "A reflectance is a flat surface's at normal incidence, and the colour is that of its mirror reflection in daylight. They and ε are means over polarisations. The film is free-standing and has that mean ε, and the sunlight is AM1.5G. The sphere is far smaller than the wavelength, and a value for a range is a mean over photon energy.", "The lowest plasmon is taken as the first energy at which ε₁ rises through zero with an ε₂ under 2, or under 5 if that zero is sharp. The strongest peak of energy loss can lie far higher."], "caution": "The crystal's structure or ground state is in some doubt; see the notes after the results.", "values": {"unscreened_plasma_energy_of_free_electrons_eV": 2.63, "least_unscreened_plasma_energy_over_polarisations_eV": 2.03, "polarisation_of_plasmon_and_onset": "in the direction in which the crystal conducts best", "lowest_plasmon_eV": 6.85, "interband_onset_eV": null, "reflectance_percent": {"450 nm": 47, "550 nm": 59, "633 nm": 61, "650 nm": 61}, "permittivity_at_633_nm": {"ε1": -7.1, "ε2": 13}, "interband_ε2": {"0.5 eV": 62, "0.75 eV": 51, "1 eV": 37, "1.25 eV": 31, "1.5 eV": 20, "2 eV": 12, "3 eV": 6.3, "5 eV": 3.9}, "plasmonic_quality_−ε1/ε2_at_633_nm": 0.55, "colour_CIELAB": {"L*": 81, "a*": 0, "b*": 10, "C*": 10}, "sunlight_absorbed_by_an_opaque_piece_percent": 39, "daylight_through_a_10_nm_film_percent": 40, "width_of_hyperbolic_range_eV": 0.0, "absorption_of_a_small_sphere_in_water_um2_per_um3": {"400 to 700 nm": 31, "700 to 1350 nm": 5.2}, "mean_interband_ε2_from_800_to_2500_nm": 39}, "structure": {"cell": {"a": 10.467, "b": 6.049, "c": 8.356, "beta": 103.71}, "sites": [["Sr", "8f", 0.1483, 0.1409, 0.1473], ["Pd", "8f", 0.1338, 0.3635, 0.503], ["In", "4e", 0, 0.6332, 0.25]], "relaxed_in": "r²SCAN", "starting_structure": "a measured one from the Crystallography Open Database"}, "ground_state": {"method": "r²SCAN", "program": "dft", "energy_above_hull_meV_per_atom": 0, "magnetic_order": "none"}, "notes_on_the_results": {"notes": ["The free electrons' plasma energy is 2.63 eV (3.4 at 9° from c, 2.2 nearly perpendicular to the bc plane and 2.0 along b). The plasmon is given for light polarised in the direction in which the crystal conducts best. With the transitions between bands, the lowest plasmon lies at 6.85 eV, where that polarisation's ε₁ rises through zero and ε₂, with the free electrons' part, is 1.9.", "Up to 8 eV, the mean ε₂ of the transitions between bands has a local peak of 6.8 at 4.4 eV. For light polarised in the direction in which the crystal conducts best, the ε₂ of the transitions between bands is already over 1 at 0.3 eV, the lowest energy that is looked at, so no onset is given. A clear window, in which it stays under 1 just above the plasmon, is looked for only where the plasmon lies under 5 eV.", "At 633 nm, by axis, ε is −14 + 9.7i at 22° from c, −4.2 + 14i at 36° from a and −3.4 + 14i along b. Depending on the polarisation, the reflectance runs from 53 to 75%, a contrast of 22 points.", "The absorption of a small sphere of it in water has no strong, clear peak between 0.5 and 5 eV, but rises to 100 μm² per μm³ by 5 eV. The sphere's plasmon needs ε₁ near −3.5 and a small ε₂.", "From 3.30 eV to 4.36 eV, ε₁ is negative for one polarisation and positive for another, and that is the widest of several such stretches. But to count as hyperbolic it has to be larger in size than ε₂ in both, and no such range is 0.05 eV wide. Within that stretch it comes nearest at 4.12 eV, where ε is −1.6 + 3.8i at 37° from a and 2.4 + 6.3i along b.", "The remaining notes are on the crystal's structure and ground state.", "Learned potentials relaxed some other structures of this formula and put them higher, and DFT didn't calculate them, so one may still be lower."]}, "run_times": {"this_property": ["r²SCAN single point with independent-particle optics (10 atoms, 245 k-points, 111 empty bands): 12 min on 16 vCPUs (AMD EPYC)."]}}